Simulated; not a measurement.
{"formula": "KNa2YBr6", "space_group": "R3", "property": "effective masses", "method": {"name": "r²SCAN+rVV10 without spin–orbit coupling or phonons, as the bare bands' conductivity masses, averaged over each edge's carriers at 300 K", "program": "The DFT code and BoltzTraP2 26.3.1"}, "notes": ["A carrier's mass is the harmonic mean over directions.", "The distance to the next band is the least at one k-point, among the states within 0.1 eV of the edge.", "Coordinates of k are in the reciprocal axes of the conventional cell.", "The remaining notes are on the crystal's structure and ground state.", "The gap of a halide in r²SCAN+rVV10 is typically 25 to 35% too narrow, by our tests."], "caution": "Some of these results are doubtful; see the notes after them.", "structure": {"cell": {"a": 7.418, "c": 20.238}, "sites": [["K", "3a", 0, 0, 0], ["Na", "3a", 0, 0, 0.1945], ["Na", "3a", 0, 0, 0.7082], ["Y", "3a", 0, 0, 0.5163], ["Br", "9b", 0.0179, 0.3403, 0.1101], ["Br", "9b", 0.0653, 0.7111, 0.2709]], "relaxed_in": "r²SCAN+rVV10", "starting_structure": "a calculated one from the Alexandria database"}, "values": {"electron_mass_mₑ": 10, "electron_masses_by_direction_mₑ": {"in the ab plane": 10, "along c": 11}, "electron_density_of_states_mass_mₑ": 16, "effective_density_of_conduction_states_at_300_K_per_cm3": 1.7e+21, "conduction_bottom_at": "zone-boundary point k = (0.5, 0, 0.5)", "distance_to_the_next_conduction_band_eV": 0.01, "hole_mass_mₑ": 16, "hole_masses_by_direction_mₑ": {"in the ab plane": 18, "along c": 13}, "hole_density_of_states_mass_mₑ": 22, "effective_density_of_valence_states_at_300_K_per_cm3": 2.5e+21, "valence_top_at": "Γ", "distance_to_the_next_valence_band_eV": 0.0}, "ground_state": {"method": "r²SCAN+rVV10", "program": "dft", "energy_above_hull_meV_per_atom": 26, "magnetic_order": "none"}, "notes_on_the_results": {"on_the_method": {"known_error": "We have no test on bands as narrow as its electrons' and holes', whose masses depend strongly on the functional, and whose real carriers often hop as small polarons."}}, "run_times": {"this_property": ["r²SCAN+rVV10 single point with band energies, 3 runs (10 atoms, 3×3×3 k-mesh): from 7 s (bands at 2 k-points) to 27 s (bands at 39 k-points) on 4 vCPUs (Intel Xeon), summing to 55 s.", "r²SCAN+rVV10 single point with band energies, 3 runs (10 atoms, 3×3×3 k-mesh): from 17 s (bands at 262 k-points) to 24 s (bands at 320 k-points) on 16 vCPUs (Intel Xeon), summing to 61 s.", "BoltzTraP2, band interpolation and Boltzmann transport (10 atoms, 12 bands, 296 irreducible k-points): 5 s on 4 vCPUs (AMD EPYC).", "Together these used 20 vCPU-minutes."]}}